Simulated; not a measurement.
{"formula": "Co7Rh3", "space_group": "C2/m", "property": "Bader charges", "method": {"name": "r²SCAN, with Bader's analysis of the density", "program": "our DFT code", "known_error": "In our tests on over 100 crystals, our DFT code's and VASP's mean charges of an element differed by 0.01 e in the median, and by about 0.3 e at most, in perchlorates, where our DFT code's match a calculation with all the electrons."}, "notes": ["Sites are numbered by element in the order of the structure's list, and are given only where an element's atoms differ by 0.05 e or more.", "A Bader charge is not an oxidation state: in a salt it's usually smaller, and in an alloy it also counts how the atoms share the space.", "Our own script averages the atoms' charges, and gives any maximum of the density on a bond between two like atoms of a non-metal or metalloid to those atoms.", "Electrons between the atoms, as in an electride, count as an atom's unless the density has a maximum there.", "The remaining notes are on the crystal's structure and ground state.", "r²SCAN puts the magnetic metals Cr, Fe and Co too low in energy beside many of their compounds, so one that has been made can seem unstable, most of all where that element is among its competing phases.", "r²SCAN can give a metal moments that are too large, or that the real one lacks, and can choose the wrong order."], "caution": "The crystal's structure or ground state is in some doubt; see the notes after the results.", "values": {"mean_charges_e": {"Co": 0.22, "Rh": -0.52}, "charges_of_unlike_sites_e": {"Rh1": -0.58, "Rh2": -0.49}, "mean_basin_volumes_Å3": {"Co": 10.7, "Rh": 15.2}}, "structure": {"cell": {"a": 13.132, "b": 3.654, "c": 5.144, "beta": 102.19}, "sites": [["Co", "2a", 0, 0, 0], ["Co", "4i", 0.2002, 0, 0.5983], ["Co", "4i", 0.4011, 0, 0.6979], ["Co", "4i", 0.4015, 0, 0.1975], ["Rh", "2c", 0, 0, 0.5], ["Rh", "4i", 0.197, 0, 0.1067]], "relaxed_in": "r²SCAN", "starting_structure": "a calculated one from the Alexandria database"}, "ground_state": {"method": "r²SCAN", "program": "our DFT code", "energy_above_hull_meV_per_atom": 28, "magnetic_order": "ferromagnetic"}, "notes_on_the_results": {"notes": ["The remaining notes are on the crystal's structure and ground state.", "The ground state leaves out spin–orbit coupling, which is strong on Rh, and can change or remove the moments, and with them the order and any gap."]}, "run_times": {"this_property": ["Our DFT code, r²SCAN single point with Bader charges (10 atoms, 768 k-points, spin-polarised): 61 s on 16 vCPUs (AMD EPYC)."]}}